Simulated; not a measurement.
{"material": "amorphous Ti₀.₆Sr₀.₄O₁.₆ on Si", "family": "amorphous insulators on silicon, germanium and other cubic channels", "design": {"channel": "Si", "host": "Ti", "guest": "Sr", "share": 0.4, "nitrogen": 0}, "what": "one periodic stack of amorphous Ti₀.₆Sr₀.₄O₁.₆ and Si(001), with two interfaces", "formula": "Sr18Ti27O88Si88", "method": "A stack is periodic, with two abrupt interfaces on Si(001), and has no native oxide, interlayer, hydrogen or fixed charge. The insulator has just enough extra anions to take the electrons of the faces' cut bonds. The insulator was melted and quenched between the faces by the learned potential PET-MAD, with every mass set to 25 u, under restraints that keep the channel whole, its back bonds free of anions, the anions apart and the film unpolarised. Then r²SCAN relaxed it for up to about eight steps at one k-point, with the channel's inner planes held, and lined up the two sides by the potentials at their atoms. The insulator's edges are medians over 6 cells of the glass alone, which PET-MAD quenched and r²SCAN relaxed. They are from PBE0 with 1/ε∞ of exact exchange, in one snapshot of PET-MAD's zero-point and 300 K vibrations. The channel's edges are HSE06's at r²SCAN's lattice, with the valence edge raised as spin–orbit coupling raises r²SCAN's. The code is our DFT code, but for the channel's lattice and spin–orbit shift and the glass's ε∞, which are VASP's.", "check_against_measurements": {"summary": "This method failed its check, against internal photoemission from one group on 12 channels and photoemission from seven groups on silicon. Between channels, a change in the insulator's conduction edge over the channel's valence edge was 0.68 eV off (root mean square), where 0.5 was allowed and predicting no change gives 0.70. A change of insulator was 0.69 eV off for electrons, against 0.64, and 0.87 for holes, against 0.92. Without silica, both were about twice as far off as predicting no change. Against internal photoemission, the conduction edges of insulators other than silica lay 0.5 eV too low on silicon, on average, and 0.5 eV too high on germanium. Barriers for holes were 0.7 eV too high on average, and Al₂O₃'s and HfO₂'s on silicon 0.9 to 2.3 eV too high. Nine of the alloy channels weren't compared, SiGe among them. The channel's gap, which the barrier for electrons subtracts, is unchecked, as are the density, the permittivity and the bonds.", "properties": {}}, "caveats": ["The potential feels no long-range field, and it sets where the ions near the interface end up, and so the interface's dipole. Melting eight pairs again in r²SCAN moved their mean barriers by up to 0.7 eV, and the standard errors leave that out.", "A stack has a gap if r²SCAN gives it over 0.3 eV at its one k-point. The others are averaged in, and the mean is unsound if they are the majority.", "By our own rule, a cell is partly crystallised if its cations' strongest Bragg peak is over half a perfect crystal's. Glassy ones have 0.15 to 0.4 of it, and some lie between.", "The hybrid's gaps of these glasses can miss those of real films by about 2 eV either way. Silica's is 9.9 eV against a measured 8.9 (Afanas'ev and Stesmans, 2000)."], "against_photoemission": "This very pair wasn't compared. In the check's TiO₂ on Si, the barrier for holes is 1.13 eV above one group's measured value. This design may miss by another amount.", "this_stack": {"electron_barrier_ev": 0.708, "hole_barrier_ev": 3.793, "r2scan_gap_at_one_k_point_ev": 0.293}, "mean_of_all_stacks": {"electron_barrier_ev": 0.91, "hole_barrier_ev": 3.591, "percent_with_a_gap": 90.0}, "partly_crystallised": false, "strongest_bragg_peak_of_the_cations": 0.17, "mean_atom_of_the_channel_faces": {"bonds_to_insulator_anions": 2.0, "bonds_to_insulator_cations": 0.0, "bonds_along_the_face": 0.0, "share_with_under_four_bonds": 0.0}, "largest_force_left_ev_angstrom": 0.191, "quench_ps": 13.8, "structure_from_learned_potential": {"lattice_angstrom": [[10.88, 0.0, 0.0], [0.0, 10.88, 0.0], [0.0, 0.0, 32.412]], "sites_fractional": [["Si", 0.0159, 0.025, 0.4155], ["Si", 0.2212, 0.2348, 0.4193], ["Si", 0.9792, 0.4781, 0.4152], ["Si", 0.2748, 0.7784, 0.4195], ["Si", 0.4957, 0.9885, 0.4204], ["Si", 0.7689, 0.2727, 0.4204], ["Si", 0.5091, 0.5218, 0.4231], ["Si", 0.7232, 0.724, 0.4202], ["Si", 0.1212, 0.3724, 0.3748], ["Si", 0.3766, 0.1294, 0.3806], ["Si", 0.127, 0.8779, 0.3776], ["Si", 0.372, 0.6268, 0.3786], ["Si", 0.6204, 0.378, 0.3804], ["Si", 0.8722, 0.1324, 0.376], ["Si", 0.6284, 0.875, 0.3777], ["Si", 0.8689, 0.6233, 0.377], ["Si", 0.999, 0.2489, 0.3334], ["Si", 0.2533, 0.0036, 0.3362], ["Si", 0.9986, 0.7505, 0.3368], ["Si", 0.2507, 0.5003, 0.3361], ["Si", 0.4992, 0.2525, 0.3373], ["Si", 0.7517, 0.9997, 0.3358], ["Si", 0.5002, 0.7499, 0.336], ["Si", 0.7448, 0.4985, 0.3356], ["Si", 0.125, 0.125, 0.2937], ["Si", 0.375, 0.375, 0.2937], ["Si", 0.125, 0.625, 0.2937], ["Si", 0.375, 0.875, 0.2937], ["Si", 0.625, 0.125, 0.2937], ["Si", 0.875, 0.375, 0.2937], ["Si", 0.625, 0.625, 0.2937], ["Si", 0.875, 0.875, 0.2937], ["Si", 0.0, 0.0, 0.2517], ["Si", 0.25, 0.25, 0.2517], ["Si", 0.0, 0.5, 0.2517], ["Si", 0.25, 0.75, 0.2517], ["Si", 0.5, 0.0, 0.2517], ["Si", 0.75, 0.25, 0.2517], ["Si", 0.5, 0.5, 0.2517], ["Si", 0.75, 0.75, 0.2517], ["Si", 0.125, 0.375, 0.2098], ["Si", 0.375, 0.125, 0.2098], ["Si", 0.125, 0.875, 0.2098], ["Si", 0.375, 0.625, 0.2098], ["Si", 0.625, 0.375, 0.2098], ["Si", 0.875, 0.125, 0.2098], ["Si", 0.625, 0.875, 0.2098], ["Si", 0.875, 0.625, 0.2098], ["Si", 0.0, 0.25, 0.1678], ["Si", 0.25, 0.0, 0.1678], ["Si", 0.0, 0.75, 0.1678], ["Si", 0.25, 0.5, 0.1678], ["Si", 0.5, 0.25, 0.1678], ["Si", 0.75, 0.0, 0.1678], ["Si", 0.5, 0.75, 0.1678], ["Si", 0.75, 0.5, 0.1678], ["Si", 0.125, 0.125, 0.1259], ["Si", 0.375, 0.375, 0.1259], ["Si", 0.125, 0.625, 0.1259], ["Si", 0.375, 0.875, 0.1259], ["Si", 0.625, 0.125, 0.1259], ["Si", 0.875, 0.375, 0.1259], ["Si", 0.625, 0.625, 0.1259], ["Si", 0.875, 0.875, 0.1259], ["Si", 0.9974, 0.0013, 0.0839], ["Si", 0.2511, 0.2454, 0.0846], ["Si", 0.9989, 0.4993, 0.0819], ["Si", 0.2482, 0.7505, 0.0819], ["Si", 0.4988, 0.999, 0.0829], ["Si", 0.7495, 0.2494, 0.0815], ["Si", 0.5013, 0.4978, 0.0827], ["Si", 0.7567, 0.7429, 0.0839], ["Si", 0.1182, 0.3599, 0.0432], ["Si", 0.3677, 0.1187, 0.04], ["Si", 0.1149, 0.8753, 0.0405], ["Si", 0.3733, 0.6202, 0.0401], ["Si", 0.6227, 0.3714, 0.038], ["Si", 0.8761, 0.1231, 0.0394], ["Si", 0.6283, 0.8678, 0.0447], ["Si", 0.8757, 0.6208, 0.0363], ["Si", 0.0137, 0.2293, 0.9942], ["Si", 0.2171, 0.0171, 0.9973], ["Si", 0.9768, 0.7725, 0.9937], ["Si", 0.2561, 0.4651, 0.0024], ["Si", 0.4722, 0.2615, 0.9981], ["Si", 0.7658, 0.9729, 0.0023], ["Si", 0.5273, 0.731, 0.0007], ["Si", 0.7277, 0.5145, 0.9937], ["Ti", 0.3013, 0.1826, 0.6729], ["Sr", 0.6545, 0.0466, 0.8037], ["O", 0.0748, 0.0422, 0.5301], ["O", 0.1967, 0.2448, 0.5483], ["O", 0.4575, 0.4309, 0.7578], ["O", 0.4643, 0.2058, 0.6902], ["O", 0.4177, 0.4986, 0.6709], ["O", 0.5606, 0.3675, 0.8805], ["O", 0.2448, 0.7476, 0.4665], ["O", 0.2672, 0.0928, 0.8809], ["O", 0.3287, 0.0064, 0.6687], ["O", 0.9944, 0.8192, 0.8391], ["O", 0.2181, 0.9221, 0.8021], ["O", 0.8454, 0.0635, 0.6119], ["O", 0.7699, 0.7908, 0.8907], ["O", 0.9563, 0.8299, 0.5324], ["O", 0.5078, 0.2096, 0.953], ["O", 0.8778, 0.374, 0.4278], ["Ti", 0.4813, 0.3724, 0.7046], ["Ti", 0.3856, 0.4553, 0.5199], ["Ti", 0.8507, 0.3932, 0.6087], ["O", 0.7593, 0.7848, 0.7979], ["Sr", 0.6375, 0.1642, 0.5233], ["O", 0.4184, 0.7385, 0.789], ["Sr", 0.2248, 0.3936, 0.7836], ["O", 0.7653, 0.9743, 0.5332], ["O", 0.7192, 0.2208, 0.4621], ["O", 0.545, 0.9313, 0.7415], ["O", 0.3657, 0.3675, 0.9867], ["O", 0.5699, 0.9658, 0.6495], ["Sr", 0.4141, 0.8671, 0.5036], ["O", 0.7279, 0.3131, 0.5887], ["Sr", 0.6184, 0.6056, 0.6602], ["O", 0.4463, 0.4809, 0.4674], ["Ti", 0.0447, 0.3167, 0.6911], ["Ti", 0.7527, 0.7093, 0.7478], ["Sr", 0.0843, 0.6571, 0.5065], ["O", 0.988, 0.7056, 0.6702], ["O", 0.3782, 0.5599, 0.9048], ["Ti", 0.9983, 0.1545, 0.7847], ["O", 0.1617, 0.1772, 0.7986], ["O", 0.9096, 0.3047, 0.6547], ["O", 0.1872, 0.5078, 0.9612], ["Ti", 0.5234, 0.3632, 0.8274], ["O", 0.0916, 0.8293, 0.7296], ["O", 0.1026, 0.6644, 0.7807], ["O", 0.6316, 0.3928, 0.6862], ["Sr", 0.9915, 0.5037, 0.9221], ["O", 0.42, 0.7948, 0.6089], ["O", 0.7534, 0.0613, 0.7083], ["Ti", 0.384, 0.8372, 0.8343], ["O", 0.9081, 0.0309, 0.9027], ["O", 0.3219, 0.0771, 0.5124], ["O", 0.3198, 0.2257, 0.6199], ["O", 0.5434, 0.0124, 0.4664], ["Ti", 0.8574, 0.9301, 0.5825], ["O", 0.8827, 0.6112, 0.7435], ["Sr", 0.0541, 0.1715, 0.6028], ["O", 0.4985, 0.8103, 0.8694], ["O", 0.4392, 0.3077, 0.5408], ["Ti", 0.3345, 0.6739, 0.5818], ["O", 0.2529, 0.5821, 0.6184], ["Ti", 0.8494, 0.7334, 0.8449], ["Ti", 0.3524, 0.1734, 0.5665], ["Sr", 0.1018, 0.9348, 0.8982], ["O", 0.6342, 0.2737, 0.8024], ["O", 0.0255, 0.902, 0.6058], ["O", 0.4838, 0.7921, 0.9583], ["Ti", 0.8547, 0.8928, 0.4942], ["O", 0.7743, 0.7749, 0.4645], ["O", 0.1197, 0.1634, 0.6761], ["Ti", 0.2792, 0.5858, 0.8623], ["O", 0.162, 0.4732, 0.8668], ["O", 0.1213, 0.121, 0.437], ["O", 0.3867, 0.8811, 0.4264], ["O", 0.0848, 0.4783, 0.7099], ["Sr", 0.3285, 0.8531, 0.7305], ["O", 0.3756, 0.2646, 0.8284], ["Sr", 0.6, 0.6156, 0.9009], ["O", 0.4471, 0.5914, 0.5485], ["Ti", 0.1351, 0.9183, 0.564], ["O", 0.4824, 0.0649, 0.579], ["O", 0.9549, 0.2955, 0.9551], ["O", 0.8135, 0.5523, 0.6253], ["Ti", 0.771, 0.9575, 0.909], ["O", 0.2371, 0.6451, 0.7038], ["O", 0.2287, 0.498, 0.54], ["Sr", 0.2732, 0.7167, 0.95], ["O", 0.8655, 0.8726, 0.9824], ["Sr", 0.4725, 0.9938, 0.9236], ["O", 0.7632, 0.4733, 0.9474], ["O", 0.263, 0.9466, 0.9564], ["Sr", 0.8139, 0.4164, 0.795], ["O", 0.1336, 0.3985, 0.6371], ["O", 0.3735, 0.5194, 0.8206], ["O", 0.2537, 0.7592, 0.8674], ["Sr", 0.3365, 0.3319, 0.9092], ["O", 0.43, 0.0037, 0.8207], ["O", 0.6133, 0.6276, 0.4337], ["Ti", 0.184, 0.1545, 0.5018], ["O", 0.6124, 0.5314, 0.8168], ["O", 0.9837, 0.3773, 0.573], ["O", 0.2484, 0.2835, 0.4659], ["Sr", 0.9547, 0.9576, 0.6909], ["Sr", 0.7225, 0.2512, 0.9229], ["O", 0.9744, 0.9902, 0.7725], ["O", 0.2537, 0.0089, 0.5884], ["Ti", 0.2462, 0.5041, 0.6746], ["Ti", 0.0762, 0.8513, 0.789], ["O", 0.6986, 0.0209, 0.9601], ["Ti", 0.6475, 0.941, 0.7009], ["O", 0.04, 0.7356, 0.9503], ["O", 0.1197, 0.125, 0.981], ["O", 0.9828, 0.2686, 0.7405], ["Ti", 0.2997, 0.1119, 0.8286], ["O", 0.031, 0.6144, 0.5841], ["O", 0.7544, 0.8039, 0.7006], ["O", 0.7971, 0.7986, 0.6095], ["O", 0.863, 0.574, 0.8522], ["O", 0.8934, 0.2162, 0.8183], ["Ti", 0.4988, 0.5857, 0.7821], ["Ti", 0.0647, 0.6533, 0.7273], ["Ti", 0.1221, 0.4739, 0.5867], ["O", 0.0446, 0.5364, 0.4532], ["O", 0.6221, 0.6217, 0.9847], ["O", 0.6649, 0.046, 0.8795], ["O", 0.606, 0.63, 0.7371], ["O", 0.2363, 0.7797, 0.5512], ["Ti", 0.922, 0.685, 0.6224], ["Sr", 0.6772, 0.1914, 0.652], ["O", 0.9441, 0.9682, 0.4547], ["Ti", 0.4228, 0.9619, 0.6231], ["O", 0.2694, 0.337, 0.7032]]}, "structure_after_r2scan": {"lattice_angstrom": [[10.88, 0.0, 0.0], [0.0, 10.88, 0.0], [0.0, 0.0, 32.412]], "sites_fractional": [["Si", 0.0189, 0.0284, 0.4176], ["Si", 0.2255, 0.2322, 0.4175], ["Si", 0.9757, 0.4806, 0.4201], ["Si", 0.2714, 0.7727, 0.4171], ["Si", 0.4902, 0.9837, 0.4175], ["Si", 0.7714, 0.2721, 0.4207], ["Si", 0.5091, 0.5292, 0.4231], ["Si", 0.7189, 0.7316, 0.4201], ["Si", 0.1187, 0.3768, 0.3778], ["Si", 0.3766, 0.1292, 0.3788], ["Si", 0.1214, 0.8774, 0.3786], ["Si", 0.3714, 0.6247, 0.377], ["Si", 0.622, 0.3804, 0.3822], ["Si", 0.8762, 0.1342, 0.3768], ["Si", 0.628, 0.8771, 0.3758], ["Si", 0.8676, 0.6239, 0.3798], ["Si", 0.0017, 0.2516, 0.3341], ["Si", 0.2508, 0.001, 0.3361], ["Si", 0.9957, 0.7491, 0.3372], ["Si", 0.2484, 0.4975, 0.3359], ["Si", 0.5015, 0.255, 0.3372], ["Si", 0.7546, 0.0025, 0.3356], ["Si", 0.5004, 0.7493, 0.335], ["Si", 0.7457, 0.5001, 0.3364], ["Si", 0.125, 0.125, 0.2937], ["Si", 0.375, 0.375, 0.2937], ["Si", 0.125, 0.625, 0.2937], ["Si", 0.375, 0.875, 0.2937], ["Si", 0.625, 0.125, 0.2937], ["Si", 0.875, 0.375, 0.2937], ["Si", 0.625, 0.625, 0.2937], ["Si", 0.875, 0.875, 0.2937], ["Si", 0.0, 0.0, 0.2517], ["Si", 0.25, 0.25, 0.2517], ["Si", 0.0, 0.5, 0.2517], ["Si", 0.25, 0.75, 0.2517], ["Si", 0.5, 0.0, 0.2517], ["Si", 0.75, 0.25, 0.2517], ["Si", 0.5, 0.5, 0.2517], ["Si", 0.75, 0.75, 0.2517], ["Si", 0.125, 0.375, 0.2098], ["Si", 0.375, 0.125, 0.2098], ["Si", 0.125, 0.875, 0.2098], ["Si", 0.375, 0.625, 0.2098], ["Si", 0.625, 0.375, 0.2098], ["Si", 0.875, 0.125, 0.2098], ["Si", 0.625, 0.875, 0.2098], ["Si", 0.875, 0.625, 0.2098], ["Si", 0.0, 0.25, 0.1678], ["Si", 0.25, 0.0, 0.1678], ["Si", 0.0, 0.75, 0.1678], ["Si", 0.25, 0.5, 0.1678], ["Si", 0.5, 0.25, 0.1678], ["Si", 0.75, 0.0, 0.1678], ["Si", 0.5, 0.75, 0.1678], ["Si", 0.75, 0.5, 0.1678], ["Si", 0.125, 0.125, 0.1259], ["Si", 0.375, 0.375, 0.1259], ["Si", 0.125, 0.625, 0.1259], ["Si", 0.375, 0.875, 0.1259], ["Si", 0.625, 0.125, 0.1259], ["Si", 0.875, 0.375, 0.1259], ["Si", 0.625, 0.625, 0.1259], ["Si", 0.875, 0.875, 0.1259], ["Si", 0.9987, 0.0018, 0.0844], ["Si", 0.2516, 0.2465, 0.085], ["Si", 0.9999, 0.4998, 0.0828], ["Si", 0.2489, 0.7512, 0.0825], ["Si", 0.4985, 0.0003, 0.084], ["Si", 0.7503, 0.2505, 0.0824], ["Si", 0.5021, 0.4986, 0.083], ["Si", 0.757, 0.7435, 0.085], ["Si", 0.1214, 0.3649, 0.044], ["Si", 0.3732, 0.123, 0.0409], ["Si", 0.1203, 0.8792, 0.0411], ["Si", 0.3756, 0.6241, 0.0411], ["Si", 0.6281, 0.3755, 0.0387], ["Si", 0.8788, 0.1274, 0.0408], ["Si", 0.6288, 0.8702, 0.047], ["Si", 0.8796, 0.6254, 0.0384], ["Si", 0.0176, 0.2347, 0.9963], ["Si", 0.2228, 0.0248, 0.9991], ["Si", 0.9798, 0.7768, 0.9962], ["Si", 0.2612, 0.4705, 0.0038], ["Si", 0.4779, 0.2673, 0.9997], ["Si", 0.7681, 0.9751, 0.0061], ["Si", 0.5293, 0.7361, 0.0027], ["Si", 0.7335, 0.5231, 0.9962], ["Ti", 0.3167, 0.2245, 0.6752], ["Sr", 0.6651, 0.0752, 0.8112], ["O", 0.1157, 0.0315, 0.5268], ["O", 0.2057, 0.2521, 0.5474], ["O", 0.4834, 0.464, 0.7581], ["O", 0.485, 0.2482, 0.6859], ["O", 0.4398, 0.5412, 0.6726], ["O", 0.5776, 0.3947, 0.8843], ["O", 0.255, 0.7329, 0.4647], ["O", 0.2635, 0.1411, 0.8824], ["O", 0.3445, 0.0472, 0.6738], ["O", 0.0162, 0.8539, 0.8426], ["O", 0.2425, 0.9603, 0.804], ["O", 0.873, 0.0907, 0.6114], ["O", 0.793, 0.8067, 0.8947], ["O", 0.9354, 0.8424, 0.533], ["O", 0.5155, 0.2202, 0.954], ["O", 0.8754, 0.3748, 0.4326], ["Ti", 0.5056, 0.4122, 0.7035], ["Ti", 0.3975, 0.4831, 0.523], ["Ti", 0.8729, 0.437, 0.6151], ["O", 0.7797, 0.8136, 0.8036], ["Sr", 0.602, 0.151, 0.5134], ["O", 0.4366, 0.7643, 0.7899], ["Sr", 0.2504, 0.425, 0.785], ["O", 0.7596, 0.9957, 0.536], ["O", 0.7208, 0.2087, 0.461], ["O", 0.5619, 0.9774, 0.7494], ["O", 0.3703, 0.372, 0.9889], ["O", 0.5832, 0.9837, 0.6576], ["Sr", 0.4468, 0.8106, 0.4934], ["O", 0.7451, 0.3687, 0.5962], ["Sr", 0.6457, 0.6489, 0.6614], ["O", 0.4483, 0.4947, 0.4693], ["Ti", 0.0587, 0.3567, 0.6952], ["Ti", 0.7774, 0.7443, 0.7527], ["Sr", 0.0855, 0.6801, 0.5062], ["O", 0.0108, 0.7455, 0.6736], ["O", 0.3914, 0.5821, 0.9079], ["Ti", 0.0222, 0.194, 0.7879], ["O", 0.1882, 0.211, 0.7976], ["O", 0.9248, 0.3387, 0.6602], ["O", 0.1975, 0.5122, 0.9613], ["Ti", 0.5483, 0.3911, 0.831], ["O", 0.1091, 0.8687, 0.7334], ["O", 0.1301, 0.7064, 0.7842], ["O", 0.6561, 0.4331, 0.6864], ["Sr", 0.0015, 0.5138, 0.9236], ["O", 0.44, 0.8241, 0.6148], ["O", 0.7672, 0.1065, 0.7099], ["Ti", 0.408, 0.8581, 0.8378], ["O", 0.9169, 0.0538, 0.9128], ["O", 0.3645, 0.1051, 0.5203], ["O", 0.3073, 0.2685, 0.6221], ["O", 0.5402, 0.9951, 0.4644], ["Ti", 0.8654, 0.9538, 0.5821], ["O", 0.9089, 0.648, 0.7479], ["Sr", 0.0695, 0.2041, 0.6064], ["O", 0.5255, 0.8157, 0.8698], ["O", 0.4486, 0.3394, 0.5467], ["Ti", 0.361, 0.7068, 0.5857], ["O", 0.2745, 0.613, 0.6203], ["Ti", 0.8757, 0.7589, 0.8488], ["Ti", 0.3635, 0.2068, 0.5711], ["Sr", 0.1141, 0.9766, 0.9017], ["O", 0.6639, 0.3004, 0.8084], ["O", 0.0365, 0.9066, 0.603], ["O", 0.4871, 0.8009, 0.9605], ["Ti", 0.841, 0.9091, 0.4945], ["O", 0.7635, 0.7886, 0.465], ["O", 0.133, 0.2053, 0.6821], ["Ti", 0.3025, 0.6121, 0.8637], ["O", 0.1846, 0.5008, 0.8661], ["O", 0.1297, 0.121, 0.4377], ["O", 0.3805, 0.8782, 0.4239], ["O", 0.1127, 0.5142, 0.7184], ["Sr", 0.3462, 0.8872, 0.7333], ["O", 0.4025, 0.2876, 0.8297], ["Sr", 0.6169, 0.6302, 0.9045], ["O", 0.4636, 0.6236, 0.549], ["Ti", 0.1672, 0.9363, 0.5678], ["O", 0.4981, 0.1154, 0.5935], ["O", 0.9594, 0.304, 0.9575], ["O", 0.8434, 0.598, 0.6305], ["Ti", 0.7837, 0.9712, 0.9148], ["O", 0.2563, 0.6857, 0.7056], ["O", 0.2414, 0.5167, 0.5421], ["Sr", 0.274, 0.7291, 0.9528], ["O", 0.8676, 0.8764, 0.9852], ["Sr", 0.4845, 0.0053, 0.9264], ["O", 0.7743, 0.4874, 0.9496], ["O", 0.2715, 0.9602, 0.957], ["Sr", 0.8415, 0.4449, 0.7974], ["O", 0.1405, 0.449, 0.6448], ["O", 0.4042, 0.5426, 0.824], ["O", 0.277, 0.787, 0.8698], ["Sr", 0.3487, 0.3552, 0.9108], ["O", 0.4478, 0.0281, 0.8361], ["O", 0.6026, 0.6439, 0.4364], ["Ti", 0.2187, 0.1585, 0.502], ["O", 0.6388, 0.5562, 0.8187], ["O", 0.0068, 0.4086, 0.5795], ["O", 0.2726, 0.2756, 0.4634], ["Sr", 0.9683, 0.9955, 0.6951], ["Sr", 0.7366, 0.2645, 0.9272], ["O", 0.9936, 0.0286, 0.7772], ["O", 0.2701, 0.0352, 0.5952], ["Ti", 0.2659, 0.542, 0.6779], ["Ti", 0.0978, 0.8899, 0.7923], ["O", 0.6982, 0.0238, 0.9643], ["Ti", 0.6651, 0.982, 0.7081], ["O", 0.0419, 0.7366, 0.953], ["O", 0.1223, 0.1294, 0.9826], ["O", 0.9955, 0.3132, 0.7463], ["Ti", 0.3156, 0.1408, 0.8318], ["O", 0.0533, 0.6502, 0.5858], ["O", 0.7824, 0.8535, 0.7098], ["O", 0.8093, 0.8349, 0.6158], ["O", 0.8929, 0.5992, 0.8537], ["O", 0.9339, 0.256, 0.8265], ["Ti", 0.5242, 0.6142, 0.7842], ["Ti", 0.0865, 0.6895, 0.7312], ["Ti", 0.1396, 0.5105, 0.5904], ["O", 0.0341, 0.5399, 0.4596], ["O", 0.6255, 0.6279, 0.9869], ["O", 0.6813, 0.0621, 0.8847], ["O", 0.6317, 0.6671, 0.7399], ["O", 0.2647, 0.8012, 0.5515], ["Ti", 0.9508, 0.7334, 0.6246], ["Sr", 0.6907, 0.2202, 0.6486], ["O", 0.9474, 0.9766, 0.4582], ["Ti", 0.4389, 0.9958, 0.6294], ["O", 0.2949, 0.3758, 0.7052]]}, "definitions": "The barrier for holes is the channel's valence edge less the insulator's, and that for electrons is the insulator's conduction edge less the channel's. By our own rule, the glass's valence edge passes over one filled level for every 20 anions, which in oxides usually puts it 0.2 to 0.7 eV under the highest, and with nitrogen can put it further. Its conduction edge passes over up to as many empty levels that are spread over fewer than ten atoms.", "run_times": ["r²SCAN and HSE06 on the channel's crystal in our DFT code (8 atoms): 26 s on 16 vCPUs (Intel Xeon).", "melt, quench and vibrations of the glass with PET-MAD, 6 runs (104 atoms): 2,027 to 2,237 s each on 4 vCPUs (AMD EPYC).", "r²SCAN relaxation of the glass in our DFT code, 6 runs (104 atoms): 113 to 345 s each on 16 vCPUs (AMD EPYC).", "levels of the glass in our DFT code, once with HSE06 and twice with dielectric-dependent PBE0, 6 runs (104 atoms): 245 to 674 s each on 16 vCPUs (AMD EPYC, Intel Xeon).", "melt and quench of the insulator on the channel with PET-MAD, 10 runs (221 atoms): 773 to 1,249 s each on 16 vCPUs (AMD EPYC, Intel Xeon).", "r²SCAN relaxation of the stack in our DFT code, 10 runs (221 atoms): 210 to 404 s each on 16 vCPUs (AMD EPYC, Intel Xeon)."]}